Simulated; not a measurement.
{"formula": "UTeF", "space_group": "P-6m2", "property": "orbital make-up of the electronic states", "method": {"name": "r²SCAN, with Löwdin's projections of the states", "program": "our DFT code", "known_error": "In our tests on 61 crystals, our DFT code and VASP agreed within 0.05 eV on a centre and 1 point on a share nine times in ten, but another choice of orbitals often changes a share by 10 to 60% of itself, and typically moves a centre by 0.1 eV, or by 0.3 for an early metal's d and 0.7 for a metal's p."}, "notes": ["Our DFT code projects the states on free atoms' orbitals, made orthogonal by Löwdin's method, and our own script averages over energy, so counts and shares are approximate.", "A shell's centre is the mean energy of the middle 80% of its filled states, over all its element's atoms, and its marks are the means around their 10% and 90% points. Its count includes its share of the bonds, so a formally empty shell has one too.", "What a shell has below the lowest energy that is counted, as in the 2s bands of N, O and F, is left out, so its count can be short.", "Energies are from the Fermi level, and states are counted down to −12 eV, or −17 for Te 5s. A shell may have gaps between its marks, so its centre is a mean and needn't be a level. Weight in a distant band can pull a mark far out, and the centre too.", "In reality the 5f states of U are much changed by spin–orbit coupling and by correlation, which are left out, so their figures are only a rough guide.", "Densities of states are of both spins, and are converged to about 5%, except beside narrow peaks and in dips. Those at the Fermi level are averaged over about 0.1 eV, so beside a steep edge they take in its tail.", "The rest of the states lies in shells that aren't named, such as most elements' outer s, or in no orbital, as between the atoms. Most metals' empty p shells aren't projected on, so their neighbours' counts and shares take in part of that weight.", "The d shell of U is wide enough to take in part of the neighbours' states, so its weight in the filled states and at the Fermi level can be too high.", "These states are calculated without spin–orbit coupling, which would split Te 5p.", "The remaining notes are on the crystal's structure and ground state.", "A partly filled 5f shell has several states in r²SCAN, and a calculation can end in one that is up to 0.1 eV per atom above the lowest, with another gap and another ranking of the magnetic orders. In our tests, r²SCAN's volumes for metals with moments on uranium ran from 4% too small to 7% too large.", "DFT can miss strong correlation in the 5f bands of uranium, so the real states at the Fermi level may be quite different.", "Without a U, r²SCAN can turn an insulating oxide or halide with moments into a metal.", "r²SCAN can give a metal moments that are too large, or that the real one lacks, and can choose the wrong order."], "caution": "The crystal's structure or ground state is in some doubt; see the notes after the results.", "values": {"filled_shells": {"U 6d": {"electrons_per_atom": 1.7, "centre_eV": -5.0, "lower_mark_eV": -10.8, "upper_mark_eV": -2.0}, "U 5f": {"electrons_per_atom": 3.2, "centre_eV": -0.4, "lower_mark_eV": -2.2, "upper_mark_eV": -0.2}, "Te 5s": {"electrons_per_atom": 1.6, "centre_eV": -11.61, "lower_mark_eV": -11.9, "upper_mark_eV": -10.9}, "Te 5p": {"electrons_per_atom": 4.4, "centre_eV": -3.09, "lower_mark_eV": -4.3, "upper_mark_eV": -2.2}, "F 2p": {"electrons_per_atom": 5.5, "centre_eV": -7.29, "lower_mark_eV": -7.8, "upper_mark_eV": -6.2}}, "states_at_the_fermi_level_per_eV_per_atom": 0.051, "mean_states_per_eV_per_atom_in_ranges_from_the_fermi_level": {"−1.5 to 0 eV": 0.67, "−0.3 to 0 eV": 1.14, "0 to 0.3 eV": 0.047, "0 to 1.5 eV": 0.65}, "shares_at_the_fermi_level_percent": {"U 5f": 84, "U 6d": 9, "Te 5p": 5, "F 2p": 1, "the rest": 1}, "states_at_the_fermi_level_per_eV_per_atom_of_its_element": {"U 6d": 0.014, "U 5f": 0.13, "Te 5s": 0.0, "Te 5p": 0.008, "F 2p": 0.001}}, "structure": {"cell": {"a": 4.287, "c": 4.412}, "sites": [["U", "1a", 0, 0, 0], ["Te", "1d", "1/3", "2/3", 0.5], ["F", "1e", "2/3", "1/3", 0]], "relaxed_in": "r²SCAN", "starting_structure": "a calculated one from the Alexandria database"}, "ground_state": {"method": "r²SCAN", "program": "our DFT code", "energy_above_hull_meV_per_atom": 0, "magnetic_order": "ferromagnetic", "kind_of_order_is_decided_in_this_method": false}, "notes_on_the_results": {"notes": ["Within 1.5 eV of the Fermi level the density of states, per eV and atom and averaged over about 0.1 eV, is highest (3.22) at −0.35 eV. It stays above half of that from −0.47 to −0.18 eV. Unaveraged, it is under 0.002, as in a gap or a very light band, from about −1.42 to −0.62 eV.", "The remaining notes are on the crystal's structure and ground state.", "The ground state's moments on uranium are the spins alone, without the orbital moments that spin–orbit coupling brings. The real moments on uranium, and their order, may be quite different, and in many such metals they vanish.", "A distortion to a lower symmetry strains the crystal by up to 0.3% and shifts atoms by up to 0.04 Å, which is averaged out in the structure that is given.", "Spin–orbit coupling takes the ground state's density of states at the Fermi level from 0.05 to 0.20 per eV per atom."]}, "run_times": {"this_property": ["Our DFT code, r²SCAN single point with density of states (12 atoms, 160 k-points, 1,080-point k-mesh for the density of states, spin-polarised): 4.2 min on 16 vCPUs (Intel Xeon)."]}}